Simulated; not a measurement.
{"formula": "AgAuO2", "space_group": "P2_1/c", "property": "self-trapping of a carrier as a small polaron", "of": {"carrier": "electron"}, "method": {"name": "r²SCAN supercell at one k-point, searched from several distortions in PBEsol, with the carrier's self-interaction avoided by taking its energy from an orbital of the distorted, neutral cell and its forces from a run with a twentieth of it", "program": "VASP 6.6.1, with our DFT code for the permittivities", "known_error": "In 34 cases in oxides and halides, of which only three were free holes, it agreed with measurement on whether a carrier traps itself."}, "notes": ["A starting distortion around a single atom was calculated for Au and Ag, and for no other element.", "The values leave out spin–orbit coupling.", "The remaining notes are on the crystal's structure and ground state.", "r²SCAN puts Cu's and Ag's filled d levels too high, so such a compound's gap is typically 0.8 to 1.5 eV too narrow, and can close."], "caution": "The crystal's structure or ground state is in some doubt; see the notes after the results.", "values": {"trapping_energy_eV": 0.0}, "structure": {"cell": {"a": 5.663, "b": 3.852, "c": 5.478, "beta": 104.6}, "sites": [["Ag", "2a", 0, 0, 0], ["Au", "2d", 0.5, 0, 0.5], ["O", "4e", 0.3021, 0.2062, 0.7202]], "relaxed_in": "r²SCAN", "starting_structure": "a calculated one from the Materials Project"}, "ground_state": {"method": "r²SCAN", "program": "our DFT code", "energy_above_hull_meV_per_atom": 0, "magnetic_order": "none"}, "notes_on_the_results": {"notes": ["The supercell has 64 atoms, and its images lie 10.3 Å apart. In that cell, at one mean-value k-point, away from Γ, VASP relaxed three starting distortions with PBEsol, in which none bound the electron, and then the likeliest of them with r²SCAN. In r²SCAN, at that k-point, the undistorted cell's lowest empty orbital is 49% on Au, 35% on O and 16% on Ag, counting only what lies within spheres about the atoms, which would miss much of it if it is s-like.", "No self-trapped electron was found. From the likeliest starting structure it spread too far to count as localised in both functionals, even when the forces that it exerts on the atoms were artificially increased. So the trapping energy is given as 0. A large polaron, wider than the cell, isn't ruled out.", "The remaining notes are on the crystal's structure and ground state.", "Only estimates put some other structures of this formula higher, so one may still be lower. They rest partly on a stored DFT result in VASP's r²SCAN, shifted by a fit to the scale of our DFT code's r²SCAN, and partly on a structure that a learned potential relaxed, and DFT didn't."]}, "run_times": {"this_property": ["Our DFT code, r²SCAN single point (8 atoms, 90 k-points): 6 s on 4 vCPUs (AMD EPYC).", "Our DFT code, r²SCAN DFPT Γ-point phonons, permittivity and Born charges with their ground state (8 atoms, 210 k-points, further k-points of its own for the field's response): 49 s on 16 vCPUs (AMD EPYC).", "pydefect, finite-size charge corrections: 2 s on 4 vCPUs (AMD EPYC)."]}}